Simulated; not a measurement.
{"formula": "Ti2NbNi2", "space_group": "P4/mbm", "property": "Bader charges", "method": {"name": "r²SCAN, with Bader's analysis of the density", "program": "our DFT code", "known_error": "In our tests on over 100 crystals, our DFT code's and VASP's mean charges of an element differed by 0.01 e in the median, and by about 0.3 e at most, in perchlorates, where our DFT code's match a calculation with all the electrons."}, "notes": ["A Bader charge is not an oxidation state: in a salt it's usually smaller, and in an alloy it also counts how the atoms share the space.", "Our own script averages the atoms' charges, and gives any maximum of the density on a bond between two like atoms of a non-metal or metalloid to those atoms.", "Electrons between the atoms, as in an electride, count as an atom's unless the density has a maximum there.", "The remaining notes are on the crystal's structure and ground state.", "r²SCAN can give a metal moments that are too large, or that the real one lacks, and can choose the wrong order."], "values": {"mean_charges_e": {"Ti": 1.28, "Nb": 0.16, "Ni": -1.35}, "mean_basin_volumes_Å3": {"Ti": 10.3, "Nb": 18.8, "Ni": 16.5}}, "structure": {"cell": {"a": 7.094, "c": 2.87}, "sites": [["Ti", "4g", 0.167, 0.667, 0], ["Nb", "2b", 0, 0, 0.5], ["Ni", "4h", 0.3742, 0.8742, 0.5]], "relaxed_in": "r²SCAN", "starting_structure": "a calculated one from the Alexandria database"}, "ground_state": {"method": "r²SCAN", "program": "our DFT code", "energy_above_hull_meV_per_atom": 95, "magnetic_order": "ferromagnetic"}, "run_times": {"this_property": ["Our DFT code, r²SCAN single point with Bader charges (10 atoms, 648 k-points, spin-polarised): 19 s on 16 vCPUs (AMD EPYC)."]}}